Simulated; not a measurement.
{"formula": "RbNdMo2O8", "space_group": "Pbcn", "property": "point defect", "of": {"defect": "Nd on Mo's site"}, "method": {"name": "HSE06 supercell at one k-point, with the atoms held where r²SCAN left them after a search in PBEsol, and corrected for its size, with the 4f electrons of Nd held in the core, as many as Nd³⁺ has", "program": "VASP 6.6.1, with our DFT code for the band gap and the permittivities, and pydefect 0.10.1 for the correction", "known_error": "This sort of defect wasn't checked systematically, but donors' levels deeper than 0.1 eV were 0.3 eV from measured ones on average, and anion vacancies' 0.5 eV; any level at which the 4f shell of Nd gains or loses an electron is missing, and so is any charge that needs one."}, "notes": ["The remaining notes are on the crystal's structure and ground state.", "Nd is calculated as trivalent, with its 4f electrons held in the core, so their moment and levels are left out. Its PAW file is pslibrary's, regenerated with an added f projector that was set by agreement with VASP.", "The gap in r²SCAN is usually too narrow, but the 4f levels that are left out, above all Pr's and Tb's, can really lie inside a wide gap, and make the real one narrower still."], "caution": "Some of these results are doubtful; see the notes after them.", "values": {"stable_charges": null, "transition_levels": null}, "structure": {"cell": {"a": 5.184, "b": 19.056, "c": 8.261}, "sites": [["Rb", "4c", 0, 0.2299, 0.25], ["Nd", "4c", 0, 0.9933, 0.25], ["Mo", "8d", 0.0197, 0.3995, 0.5158], ["O", "8d", 0.1034, 0.3156, 0.9748], ["O", "8d", 0.2348, 0.4091, 0.683], ["O", "8d", 0.2205, 0.4015, 0.3431], ["O", "8d", 0.2452, 0.4629, 0.0011]], "relaxed_in": "r²SCAN", "starting_structure": "a measured one from the Crystallography Open Database"}, "ground_state": {"method": "r²SCAN", "program": "our DFT code", "energy_above_hull_meV_per_atom": 0, "magnetic_order_without_4f_moments": "none"}, "notes_on_the_results": {"notes": ["Charges from +3 to −3 were calculated, in a supercell of 96 atoms whose images lie 9.8 Å apart. There, at one mean-value k-point, away from Γ, VASP relaxed 28 defect structures with PBEsol, and then, with r²SCAN, the best at each charge that the defect held. A relaxation stops, often at its first step in the second functional, once it is predicted to gain under 4 meV more in the first or 8 meV in the second, and that gain is counted. One that runs out of steps may have up to 50 meV left. The size correction (after Kumagai and Oba) uses a static permittivity taken as 6.3 to 10.4 by axis. In our DFT code's perturbation theory with r²SCAN a polar vibration is too near zero in frequency to fix the permittivity, and that vibration is taken as real and very soft.", "VASP then ran HSE06 on seven of the defect's structures and on the perfect cell, with the atoms held. Those are the states that were stable in r²SCAN or might become so, and the hybrid hasn't tested any other charge. The valence-band top is the perfect cell's highest level, moved by r²SCAN's step from its k-point to the true top, and the gap of 5.1 eV is HSE06's by our DFT code. The 4f electrons of Nd are held in the core, so any band edge, level or trapping that they would bring is left out.", "Its levels in HSE06 aren't settled, since not every run finished soundly.", "Counting from the valence-band top, the study from r²SCAN's energies, in the same gap, has (+3/+2) at 0.78 eV; (+2/+1) at 1.46 eV; (+1/0) at 1.58 eV; (0/−1) at 3.06 eV; (−1/−2) at 3.33 eV; (−2/−3) at 3.97 eV.", "These further numbers aren't settled. By HSE06's own states, at +2, +1, 0, −1, −2 and −3, (+2/+1) lies 1.47 eV above the valence-band top, (+1/0) lies 1.55 eV above the valence-band top, (0/−1) lies 2.04 eV below the conduction-band bottom, (−1/−2) lies 1.65 eV below the conduction-band bottom and (−2/−3) lies 1.01 eV below the conduction-band bottom."]}, "run_times": {"this_property": ["Our DFT code, r²SCAN single point (48 atoms, 12 k-points): 31 s on 4 vCPUs (AMD EPYC).", "Our DFT code, HSE06 single point with band energies (48 atoms, 8 k-points, bands at 1 k-point): 2.8 min on 32 vCPUs (AMD EPYC).", "Our DFT code, r²SCAN single point with band energies (48 atoms, 24 k-points, bands at 4 k-points): 17 s on 16 vCPUs (AMD EPYC).", "Our DFT code, r²SCAN DFPT Γ-point phonons, permittivity and Born charges with their ground state (48 atoms, 12 k-points): 29 min on 16 vCPUs (AMD EPYC).", "pydefect, finite-size charge corrections, 36 runs: 2 to 4 s each on 4 vCPUs, summing to 95 s.", "Its runs, timed or not, include those on the perfect crystal, and the semilocal search for the defect's structures."]}}